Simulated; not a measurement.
{"material": "amorphous SiO₂/largely crystalline HfO₂ with an oxide layer of 50% Ca and 50% Ta", "family": "dipole layers between amorphous silica and largely crystalline hafnia", "design": {"dopant": "Ta", "codopant": "Ca", "share": 50}, "added_cations_1e14_per_cm2": {"Ca": 3.63, "Ta": 3.63}, "method": "Learned potentials made this structure. NEP89 quenched the two films, and PET-MAD relaxed them, and then, with every mass set to 25 u, melted the middle of the stack at 5000 K, held it at 3200 K for 4.5 ps, cooled it to 1400 K in 9 ps and then to 100 K, and relaxed it. r²SCAN at 500 eV (PAW, Γ point, dipole correction) then relaxed it for up to 12 steps, towards 0.12 eV/Å. Atoms tagged 0 stayed where the potentials put them, and those tagged 2 moved as one body. The undoped stacks' and crystalline oxides' values were calculated beforehand in the DFT code, with the same PAW files. A threshold shift is the vacuum step of a blank, which is the same stack with a layer of HfO₂, less this stack's.", "check_against_measurements": "This method missed its check: for six elements, differences between mean shifts were 0.32 V off, where 0.25 was allowed and predicting no change gives 0.44. That supports a large change's direction, and not its size. The other quantities are unchecked. No measured shift was compared for Ca.", "limits": "There is no silicon channel, gate metal or fixed charge, and the layer was put at the interface by hand. The potentials have no explicit long-range electrostatics. PET-MAD's energies favour large dipoles more than r²SCAN's do, so it probably exaggerates differences between layers. The slab's free faces can set its gap. The melt's height is fixed by an assumed volume for each oxide, which the added thickness mostly repeats.", "note": "This is one small glass. Its step scatters from glass to glass by 0.6 to 1.2 V, depending on the layer, so only the mean of many is a prediction. A state's shares are as the DFT code divides it among the atoms, and another division would give other shares.", "zero_of_the_shifts": "The blank only adds HfO₂ to HfO₂, which should shift nothing, yet its vacuum step lies 0.26 ± 0.05 V from that of the stack with no layer, for an unknown cause. So the zero of these shifts is unsure by about that much, and those from the blank were mostly more negative than the measured ones.", "threshold_shift_of_all_cells_V": {"mean": -0.554, "standard_error": 0.076, "cells": 128, "mean_from_the_stack_with_no_layer": -0.289}, "r2SCAN": {"vacuum_step_hafnia_less_silica_eV": -1.734, "slab_gap_eV": 3.893, "highest_filled_state_shares": {"O": 0.94, "Si": 0.02, "Hf": 0.03, "Ca": 0.01, "Ta": 0.0}, "lowest_empty_state_shares": {"O": 0.39, "Si": 0.0, "Hf": 0.54, "Ca": 0.0, "Ta": 0.06}, "threshold_shift_V": 0.369, "largest_force_left_eV_per_angstrom": 0.256, "dopants": {"Ca": {"effective_coordination_number": 4.29, "oxygen_bond_angstrom": 2.305, "share_of_its_oxygens_on_Si": 0.38, "share_of_its_oxygens_on_Hf": 0.62}, "Ta": {"effective_coordination_number": 4.5, "oxygen_bond_angstrom": 1.912, "share_of_its_oxygens_on_Si": 0.5, "share_of_its_oxygens_on_Hf": 0.31}}, "Si_O_Si_bridges": 40, "oxygens_on_one_Si": 17, "O_O_bonds": 0}, "structure_from_the_learned_potentials": {"cell_angstrom": [10.5, 10.5, 29.0], "elements": "O O O O O Si Si O Si Si Si Si O O O O O O Si O O O Si O Si Si O Si Si O O O O O O Si O O O O Si O O O O Si Si Si O O O Si Si Si O O O O O O O Si O O O Si O O Si Si O O Hf O O O Hf Hf O O O O Hf O O Hf O O Hf O Hf O O O Hf O O O O O Hf Hf O O O O O O O Hf O O O O O O O Hf Hf Hf Hf O O O O O Hf O O Hf Hf O O Hf Hf O O Hf Hf O Hf Hf O O O O Ca O Ta O Ca Ca Ca O O O O O O O Ta O O Ta Ta O", "tags": "0001110111010010110000111011001110100011000101001010110000100111100011111221121121211121112222111222211222222112111211222111222222121121121112211111111111111111111111", "positions_angstrom": [[0.65, 7.372, 8.543], [7.923, 1.244, 8.772], [8.606, 9.774, 5.759], [1.943, 2.52, 13.191], [4.722, 8.79, 11.498], [8.131, 6.554, 9.824], [7.054, 9.508, 6.202], [6.949, 6.236, 10.868], [7.938, 2.88, 9.148], [6.028, 4.863, 10.824], [3.577, 5.791, 7.134], [1.692, 6.516, 12.554], [9.646, 9.429, 8.067], [1.666, 3.479, 5.207], [8.968, 7.969, 10.101], [0.365, 2.667, 7.305], [0.357, 4.02, 11.737], [2.129, 6.154, 11.012], [6.63, 6.561, 6.937], [2.725, 1.775, 6.829], [2.504, 6.864, 6.535], [7.392, 6.573, 8.382], [1.565, 2.945, 11.66], [1.019, 1.617, 10.949], [7.036, 4.129, 13.418], [6.426, 0.661, 8.509], [5.633, 0.436, 9.933], [9.36, 4.205, 11.23], [10.016, 9.482, 6.499], [9.395, 3.806, 5.434], [9.058, 2.913, 10.295], [9.253, 5.433, 10.143], [10.427, 4.477, 15.656], [0.58, 0.2, 6.316], [0.942, 2.807, 17.641], [1.262, 1.297, 7.318], [8.175, 3.65, 7.747], [7.003, 2.709, 5.508], [6.656, 3.689, 9.833], [4.617, 5.366, 10.307], [0.353, 3.848, 6.158], [1.536, 0.612, 8.747], [5.041, 6.431, 7.226], [3.139, 0.146, 10.752], [3.737, 4.37, 6.388], [5.79, 8.196, 15.641], [5.783, 1.675, 5.817], [3.136, 2.977, 5.823], [8.422, 4.374, 12.529], [4.432, 2.27, 5.09], [1.779, 5.225, 13.544], [7.929, 3.869, 6.161], [3.039, 5.144, 10.154], [1.603, 0.292, 10.295], [6.676, 9.743, 7.775], [6.801, 7.912, 6.032], [5.627, 1.62, 7.452], [6.175, 0.134, 5.376], [2.968, 7.39, 13.092], [0.434, 5.36, 6.775], [0.163, 8.031, 6.082], [10.284, 8.547, 9.258], [0.613, 9.432, 10.38], [5.834, 4.332, 12.316], [5.05, 0.336, 12.734], [0.928, 6.899, 6.988], [2.892, 5.455, 8.566], [7.207, 5.324, 6.05], [4.706, 10.406, 11.166], [1.119, 7.584, 17.52], [2.693, 3.63, 10.69], [8.019, 3.71, 16.603], [8.813, 9.553, 16.414], [1.583, 0.136, 21.897], [10.327, 8.242, 23.907], [6.973, 7.204, 20.243], [6.612, 3.124, 17.92], [3.33, 1.553, 22.38], [4.705, 10.226, 17.915], [2.562, 9.868, 13.612], [6.832, 0.183, 23.852], [4.954, 9.66, 15.25], [10.328, 6.802, 22.384], [2.689, 0.837, 15.666], [6.843, 5.139, 14.633], [8.744, 4.564, 19.892], [5.079, 7.916, 22.093], [3.59, 9.375, 20.09], [1.475, 2.555, 19.443], [3.544, 6.364, 20.179], [5.08, 9.389, 23.482], [8.591, 5.388, 21.898], [3.33, 0.184, 23.853], [8.576, 7.914, 22.096], [4.835, 0.592, 19.737], [6.85, 0.908, 20.146], [6.928, 2.567, 13.804], [6.826, 8.242, 23.91], [5.079, 2.667, 22.09], [6.831, 5.432, 23.852], [5.08, 4.139, 23.481], [9.727, 2.69, 16.744], [2.944, 4.008, 15.714], [10.332, 5.433, 23.857], [3.33, 5.434, 23.855], [3.33, 8.244, 23.908], [8.591, 0.136, 21.898], [1.582, 5.386, 21.898], [10.332, 0.182, 23.855], [6.117, 1.071, 14.74], [10.214, 6.582, 20.316], [8.58, 2.665, 22.095], [2.8, 4.059, 19.604], [0.243, 4.104, 19.927], [5.877, 1.964, 16.457], [1.579, 7.914, 22.097], [0.309, 2.063, 15.081], [1.594, 5.77, 19.667], [3.328, 6.804, 22.382], [6.827, 6.803, 22.384], [1.58, 9.389, 23.483], [6.791, 4.1, 20.052], [8.549, 5.87, 18.434], [9.285, 0.752, 17.412], [5.084, 0.14, 21.897], [10.332, 2.992, 23.904], [8.58, 9.388, 23.482], [6.828, 2.993, 23.906], [1.582, 2.665, 22.093], [1.582, 4.138, 23.482], [8.713, 7.722, 19.366], [3.332, 2.992, 23.907], [5.041, 7.466, 16.845], [4.789, 4.486, 19.854], [6.829, 1.555, 22.382], [9.979, 9.349, 19.891], [4.965, 2.509, 19.111], [8.583, 4.138, 23.482], [1.623, 9.774, 20.001], [7.898, 9.336, 18.369], [8.748, 0.508, 19.455], [10.331, 1.551, 22.381], [5.081, 5.389, 21.896], [3.03, 1.398, 20.325], [10.03, 7.929, 17.257], [7.412, 8.095, 15.825], [5.01, 7.82, 19.112], [10.477, 0.269, 12.8], [4.121, 8.825, 13.335], [7.73, 0.094, 15.063], [9.571, 8.874, 12.374], [8.56, 5.823, 16.055], [4.761, 5.363, 15.785], [10.498, 9.753, 15.251], [8.58, 2.699, 18.849], [1.906, 0.219, 18.234], [1.389, 5.998, 17.656], [5.321, 7.529, 14.208], [5.41, 4.816, 17.968], [0.291, 7.228, 12.662], [1.457, 3.824, 14.75], [1.572, 7.96, 19.063], [2.177, 8.438, 16.579], [3.092, 10.102, 16.904], [1.032, 0.439, 14.242], [0.037, 1.31, 20.251]]}, "structure_after_r2SCAN": {"cell_angstrom": [10.5, 10.5, 29.0], "elements": "O O O O O Si Si O Si Si Si Si O O O O O O Si O O O Si O Si Si O Si Si O O O O O O Si O O O O Si O O O O Si Si Si O O O Si Si Si O O O O O O O Si O O O Si O O Si Si O O Hf O O O Hf Hf O O O O Hf O O Hf O O Hf O Hf O O O Hf O O O O O Hf Hf O O O O O O O Hf O O O O O O O Hf Hf Hf Hf O O O O O Hf O O Hf Hf O O Hf Hf O O Hf Hf O Hf Hf O O O O Ca O Ta O Ca Ca Ca O O O O O O O Ta O O Ta Ta O", "tags": "0001110111010010110000111011001110100011000101001010110000100111100011111221121121211121112222111222211222222112111211222111222222121121121112211111111111111111111111", "positions_angstrom": [[0.65, 7.372, 8.543], [7.923, 1.244, 8.772], [8.606, 9.774, 5.759], [2.264, 2.42, 12.949], [4.767, 8.768, 11.218], [8.191, 6.546, 9.798], [7.054, 9.508, 6.202], [7.061, 6.191, 10.879], [7.99, 2.864, 9.14], [6.122, 4.845, 10.803], [3.577, 5.791, 7.134], [2.12, 6.477, 12.613], [9.646, 9.429, 8.067], [1.666, 3.479, 5.207], [9.008, 7.95, 10.111], [0.365, 2.667, 7.305], [0.499, 4.092, 11.725], [2.339, 6.238, 11.015], [6.63, 6.561, 6.937], [2.725, 1.775, 6.829], [2.504, 6.864, 6.535], [7.392, 6.573, 8.382], [1.693, 3.005, 11.512], [0.99, 1.84, 10.699], [7.208, 4.059, 13.294], [6.426, 0.661, 8.509], [5.653, 0.497, 9.904], [9.511, 4.226, 11.14], [10.016, 9.482, 6.499], [9.395, 3.806, 5.434], [9.15, 2.924, 10.249], [9.355, 5.439, 10.05], [10.929, 4.332, 15.498], [0.58, 0.2, 6.316], [1.58, 2.633, 17.286], [1.262, 1.297, 7.318], [8.175, 3.65, 7.747], [7.003, 2.709, 5.508], [6.719, 3.644, 9.853], [4.759, 5.4, 10.223], [0.353, 3.848, 6.158], [1.536, 0.612, 8.747], [5.041, 6.431, 7.226], [3.172, 0.263, 10.733], [3.737, 4.37, 6.388], [6.434, 8.051, 15.319], [5.783, 1.675, 5.817], [3.136, 2.977, 5.823], [8.57, 4.414, 12.439], [4.432, 2.27, 5.09], [2.203, 5.072, 13.434], [7.929, 3.869, 6.161], [3.178, 5.2, 10.121], [1.556, 0.345, 10.396], [6.676, 9.743, 7.775], [6.801, 7.912, 6.032], [5.627, 1.62, 7.452], [6.175, 0.134, 5.376], [3.559, 7.113, 13.103], [0.434, 5.36, 6.775], [0.163, 8.031, 6.082], [10.28, 8.543, 9.234], [0.61, 9.418, 10.312], [5.924, 4.319, 12.305], [5.298, 0.186, 12.601], [0.928, 6.899, 6.988], [2.892, 5.455, 8.566], [7.207, 5.324, 6.05], [4.712, 10.415, 11.066], [1.751, 7.479, 17.189], [2.855, 3.694, 10.629], [8.519, 3.493, 16.244], [9.399, 9.432, 16.077], [2.237, 0.016, 21.555], [10.981, 8.121, 23.565], [7.638, 7.056, 19.893], [7.24, 2.961, 17.683], [3.984, 1.432, 22.039], [5.281, 10.007, 17.63], [3.126, 9.559, 13.726], [7.485, 0.063, 23.51], [5.507, 9.504, 15.076], [10.982, 6.681, 22.042], [3.255, 0.854, 15.378], [7.074, 5.001, 14.571], [9.405, 4.467, 19.572], [5.732, 7.796, 21.752], [4.224, 9.224, 19.822], [2.129, 2.413, 19.081], [4.183, 6.229, 19.846], [5.733, 9.269, 23.14], [9.244, 5.267, 21.556], [3.983, 0.063, 23.511], [9.23, 7.793, 21.754], [5.466, 0.446, 19.401], [7.494, 0.803, 19.775], [7.19, 2.468, 13.565], [7.479, 8.122, 23.568], [5.733, 2.547, 21.748], [7.485, 5.312, 23.511], [5.733, 4.018, 23.139], [10.27, 2.568, 16.521], [3.49, 3.745, 15.491], [10.986, 5.312, 23.515], [3.983, 5.314, 23.513], [3.984, 8.123, 23.566], [9.244, 0.016, 21.556], [2.236, 5.266, 21.556], [10.985, 0.061, 23.513], [6.599, 0.898, 14.525], [10.838, 6.427, 19.963], [9.234, 2.544, 21.753], [3.432, 3.936, 19.235], [0.891, 3.962, 19.571], [6.503, 1.669, 16.289], [2.233, 7.794, 21.755], [0.771, 1.887, 14.834], [2.236, 5.631, 19.32], [3.982, 6.683, 22.04], [7.481, 6.683, 22.042], [2.234, 9.268, 23.141], [7.451, 3.936, 19.723], [9.201, 5.716, 18.066], [9.899, 0.59, 17.091], [5.738, 0.02, 21.555], [10.985, 2.872, 23.563], [9.234, 9.267, 23.141], [7.482, 2.873, 23.564], [2.236, 2.544, 21.751], [2.236, 4.018, 23.14], [9.361, 7.587, 18.989], [3.986, 2.872, 23.565], [5.628, 7.296, 16.467], [5.417, 4.338, 19.568], [7.482, 1.434, 22.04], [10.606, 9.204, 19.556], [5.558, 2.37, 18.812], [9.237, 4.018, 23.14], [2.289, 9.647, 19.663], [8.509, 9.201, 18.042], [9.397, 0.349, 19.132], [10.985, 1.431, 22.039], [5.734, 5.268, 21.554], [3.659, 1.245, 19.984], [10.675, 7.868, 16.924], [8.038, 7.93, 15.573], [5.624, 7.687, 18.77], [11.613, 0.059, 12.263], [4.647, 8.631, 13.11], [8.247, -0.092, 14.692], [10.096, 8.921, 12.469], [9.005, 5.617, 15.717], [5.112, 5.217, 15.684], [10.945, 9.72, 14.709], [9.246, 2.592, 18.506], [2.591, 0.042, 17.881], [2.064, 5.895, 17.29], [6.145, 7.597, 13.77], [6.034, 4.679, 17.709], [0.792, 7.263, 12.911], [1.952, 3.644, 14.606], [2.198, 7.826, 18.735], [2.785, 8.336, 16.241], [3.751, 9.973, 16.479], [1.719, 0.38, 13.965], [0.694, 1.169, 19.9]]}, "run_times": ["melt and quench of 2 cells with the learned potential PET-MAD, 64 runs (166 atoms): 2,098 to 5,606 s each on 4 vCPUs (AMD EPYC, Intel Xeon).", "r²SCAN relaxation, 128 runs (166 atoms): 123 to 838 s each on 16 vCPUs (AMD EPYC, Intel Xeon).", "HSE06 single point, 4 runs (166 atoms): 647 to 908 s each on 16 vCPUs (AMD EPYC, Intel Xeon)."]}